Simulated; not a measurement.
{"formula": "CaMgGa4", "space_group": "P-6m2", "property": "Bader charges", "method": {"name": "r²SCAN, with Bader's analysis of the density", "program": "our DFT code", "known_error": "In our tests on over 100 crystals, our DFT code's and VASP's mean charges of an element differed by 0.01 e in the median, and by about 0.3 e at most, in perchlorates, where our DFT code's match a calculation with all the electrons."}, "notes": ["Sites are numbered by element in the order of the structure's list, and are given only where an element's atoms differ by 0.05 e or more.", "A Bader charge is not an oxidation state: in a salt it's usually smaller, and in an alloy it also counts how the atoms share the space.", "Our own script averages the atoms' charges, and gives any maximum of the density on a bond between two like atoms of a non-metal or metalloid to those atoms.", "Electrons between the atoms, as in an electride, count as an atom's unless the density has a maximum there."], "structure": {"cell": {"a": 4.362, "c": 7.116}, "sites": [["Ca", "1a", 0, 0, 0], ["Mg", "1b", 0, 0, 0.5], ["Ga", "2h", "1/3", "2/3", 0.2156], ["Ga", "2i", "2/3", "1/3", 0.3065]], "relaxed_in": "r²SCAN", "starting_structure": "a calculated one from the Open Quantum Materials Database"}, "values": {"mean_charges_e": {"Ca": 1.31, "Mg": 1.57, "Ga": -0.72}, "charges_of_unlike_sites_e": {"Ga1": -0.61, "Ga2": -0.83}, "mean_basin_volumes_Å3": {"Ca": 13.6, "Mg": 6.9, "Ga": 24.2}}, "ground_state": {"method": "r²SCAN", "program": "our DFT code", "energy_above_hull_meV_per_atom": 0, "magnetic_order": "none"}, "run_times": {"this_property": ["Our DFT code, r²SCAN single point with Bader charges (6 atoms, 847 k-points): 17 s on 4 vCPUs (AMD EPYC)."]}}